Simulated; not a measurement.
{"formula": "Sc4Ru3Ga", "space_group": "R-3m", "property": "orbital make-up of the electronic states", "method": {"name": "r²SCAN, with Löwdin's projections of the states", "program": "our DFT code", "known_error": "In our tests on 61 crystals, our DFT code and VASP agreed within 0.05 eV on a centre and 1 point on a share nine times in ten, but another choice of orbitals often changes a share by 10 to 60% of itself, and typically moves a centre by 0.1 eV, or by 0.3 for an early metal's d and 0.7 for a metal's p."}, "notes": ["Our DFT code projects the states on free atoms' orbitals, made orthogonal by Löwdin's method, and our own script averages over energy, so counts and shares are approximate.", "A shell's centre is the mean energy of the middle 80% of its filled states, over all its element's atoms, and its marks are the means around their 10% and 90% points. Its count includes its share of the bonds, so a formally empty shell has one too.", "Energies are from the Fermi level, and states are counted down to −12 eV, or −17 for Sc 3d, Ga 4s and Ga 4p. A shell may have gaps between its marks, so its centre is a mean and needn't be a level. Weight in a distant band can pull a mark far out, and the centre too.", "Densities of states are of both spins, and are converged to about 5%, except beside narrow peaks and in dips. Those at the Fermi level are averaged over about 0.1 eV, so beside a steep edge they take in its tail.", "The rest of the states lies in shells that aren't named, such as most elements' outer s, or in no orbital, as between the atoms. Most metals' empty p shells aren't projected on, so their neighbours' counts and shares take in part of that weight.", "The d shell of Sc is wide enough to take in part of the neighbours' states, so its weight in the filled states and at the Fermi level can be too high."], "values": {"filled_shells": {"Sc 3d": {"electrons_per_atom": 1.8, "centre_eV": -2.02, "lower_mark_eV": -3.7, "upper_mark_eV": -0.5}, "Ru 4d": {"electrons_per_atom": 7.5, "centre_eV": -2.02, "lower_mark_eV": -3.2, "upper_mark_eV": -1.0}, "Ga 4s": {"electrons_per_atom": 1.2, "centre_eV": -6.86, "lower_mark_eV": -7.7, "upper_mark_eV": -3.5}, "Ga 4p": {"electrons_per_atom": 2.6, "centre_eV": -2.43, "lower_mark_eV": -4.1, "upper_mark_eV": -0.7}}, "states_at_the_fermi_level_per_eV_per_atom": 0.49, "mean_states_per_eV_per_atom_in_ranges_from_the_fermi_level": {"−1.5 to 0 eV": 0.9, "−0.3 to 0 eV": 0.39, "0 to 0.3 eV": 0.58, "0 to 1.5 eV": 0.46}, "shares_at_the_fermi_level_percent": {"Sc 3d": 46, "Ru 4d": 24, "Ga 4p": 9, "Ga 4s": 1, "the rest": 20}, "states_at_the_fermi_level_per_eV_per_atom_of_its_element": {"Sc 3d": 0.45, "Ru 4d": 0.31, "Ga 4s": 0.047, "Ga 4p": 0.35}}, "structure": {"cell": {"a": 4.561, "c": 22.357}, "sites": [["Sc", "6c", 0, 0, 0.1206], ["Sc", "6c", 0, 0, 0.3717], ["Ru", "3a", 0, 0, 0], ["Ru", "6c", 0, 0, 0.2479], ["Ga", "3b", 0, 0, 0.5]], "relaxed_in": "r²SCAN", "starting_structure": "a calculated one from the Alexandria database"}, "ground_state": {"method": "r²SCAN", "program": "our DFT code", "energy_above_hull_meV_per_atom": 7, "magnetic_order": "none"}, "notes_on_the_results": {"notes": ["Within 1.5 eV of the Fermi level the density of states, per eV and atom and averaged over about 0.1 eV, is highest (1.80) at −1.20 eV. It stays above half of that from −2.43 to −0.88 eV, which reaches beyond those 1.5 eV. Within 1.5 eV of the Fermi level it is lowest (0.29) at +0.85 eV."]}, "run_times": {"this_property": ["Our DFT code, r²SCAN single point with density of states (8 atoms, 9×9×9 k-mesh, 17×17×17 k-mesh for the density of states): 22 s on 16 vCPUs (AMD EPYC)."]}}